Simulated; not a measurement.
{"formula": "VFe2Pd", "space_group": "P4/mmm", "property": "magnetocrystalline anisotropy and orbital moments", "method": {"name": "r²SCAN with spin–orbit coupling, in the projected form, by second variation, summed by tetrahedra, without the spins' canting", "program": "dft", "known_error": "On 20 ferromagnetic metals in our tests, given their measured structures and orders, it had the measured easy direction for 16 and the anisotropy constant within a factor of two for 10, but another order can reverse its sign. r²SCAN has no unique form for spins that can tilt. On 60 random magnets with small cells, in the DFT code but with smearing, older PAW data and coarser k-meshes, the spin–orbit part in its multicollinear form, which we trust less, differed from the projected form's by a median of 21%, and had the other sign for 6."}, "notes": ["In the calculated order, spins are opposed in all of the Fe–V pairs at 2.64 Å and in none of the Fe–Fe pairs at 2.66 Å. The real crystal's pattern can be another.", "The anisotropy field is 2K/M, the magnetic hardness is √(K/μ₀M²), and the bound on the energy product is for a coercivity as large as that field.", "The anisotropy is for 0 K, and includes the dipolar energy. We haven't tested the orbital moments against measurements.", "The remaining notes are on the crystal's structure and ground state.", "r²SCAN puts the magnetic metals Cr, Fe and Co too low in energy beside many of their compounds, so one that has been made can seem unstable, most of all where that element is among its competing phases.", "r²SCAN can give a metal moments that are too large, or that the real one lacks, and can choose the wrong order."], "values": {"anisotropy_constant_MJ_per_m3": 0.67, "anisotropy_energy_meV_per_magnetic_atom": 0.073, "easy_axis": "c", "direction_is_clear_of_the_k_point_error": true, "anisotropy_field_T": 2.7, "magnetic_hardness_parameter": 1.49, "bound_on_the_energy_product_kJ_per_m3": 75, "spin_magnetisation_T": 0.62, "orbital_moments_μB": {"spins along c": {"V": -0.017, "Fe": 0.055, "Pd": 0.01}, "spins along a": {"V": -0.021, "Fe": 0.05, "Pd": 0.012}}}, "structure": {"cell": {"a": 3.764, "c": 3.705}, "sites": [["V", "1a", 0, 0, 0], ["Fe", "2e", 0, 0.5, 0.5], ["Pd", "1c", 0.5, 0.5, 0]], "relaxed_in": "r²SCAN", "starting_structure": "a calculated one from the Alexandria database"}, "ground_state": {"method": "r²SCAN", "program": "dft", "energy_above_hull_meV_per_atom": 64, "magnetic_order": "ferrimagnetic"}, "notes_on_the_results": {"notes": ["Spin–orbit coupling is added to the collinear state by second variation. In r²SCAN the spin moments within atomic spheres are V −2.11, Fe 2.73, Pd 0.03 μB. The magnetic atoms are taken to be those of V and Fe.", "The easy axis is c. Spins at right angles to it, along a, cost 0.073 meV per magnetic atom more, so K = 0.67 MJ/m³, to within about 0.03 from the k-points and how they are summed.", "In meV per magnetic atom, the energy along a less that along c is made of +0.126 from spin–orbit coupling in second variation with smearing, +0.003 from removing the smearing and −0.055 from the dipolar fields between the atoms (without a sample's shape). Half the change in each element's spin–orbit energy is V +0.020, Fe +0.109, Pd −0.003. That splits what two elements cause together equally between them, and would add up to the first part if second order were exact.", "Orbital moments are means over a site's atoms, projected on orthogonalised (Löwdin) atomic orbitals, in second variation, and positive where parallel to the atom's spin.", "The dipolar part is summed over the spin density of the run without spin–orbit coupling. It leaves out each atom's field on itself, taking an atom to be all the points that lie nearest to it.", "In its projected form, r²SCAN sees the spin density only along the direction that is being tested, so a tilt of the spins away from that direction has no exchange field. Symmetry lets the spins cant when they lie along some of these directions. The projected form leaves out the energy of that canting, which can exceed the whole anisotropy, and reverse its sign.", "The finest k-mesh has 5,488 points. The directions' energies are summed on it by tetrahedra, which have no smearing but converge more slowly with the k-mesh. The density, the spin and orbital moments and the elements' shares have a Gaussian smearing of 0.1 eV. The PAW data and the cutoff, of 561 eV, are the defaults of the DFT code."]}, "run_times": {"this_property": ["r²SCAN single point (4 atoms, 686 k-points, spin-polarised): 7 s on 4 vCPUs (Intel Xeon).", "NumPy and SciPy, dipolar sum over the spin density: 1 s on 4 vCPUs (Intel Xeon).", "r²SCAN single point with force-theorem magnetic anisotropy, continued from the converged state (4 atoms, 686 k-points, 5,488-point k-mesh for the non-self-consistent bands, spin-polarised): 56 s on 4 vCPUs (Intel Xeon).", "Together these used 4.3 vCPU-minutes."]}}